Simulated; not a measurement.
{"material": "amorphous Sb₃₈Ge₂₄Se₃₈", "nominal_atomic_percent": {"Ge": 24.0, "Sb": 38.0, "Se": 38.0}, "how_its_cells_were_made": "A learned potential (a NEP) cooled 6 melts of about 100 atoms (starting temperature 1200 K) at 0.7 K/ps, under 0.3 GPa, and another, PET-MAD, annealed them. VASP, in r²SCAN+rVV10 without spin, then relaxed each glass's atoms and volume at 0 K. The melts were cooled under a load, which was chosen to bring six trial glasses near their measured densities. So fast a quench leaves more disorder than a real glass has, and the composition may really crystallise or unmix.", "cell": "Number 1 of 6. One cell's values scatter about the glass's.", "atoms_in_the_cell": {"Ge": 24, "Sb": 38, "Se": 38}, "structure": {"method": "A learned potential's quench, last relaxed in r²SCAN+rVV10 by our DFT code.", "cubic_cell_side_angstrom": 14.316, "positions_angstrom": {"Ge": [[5.82, 0.51, 8.4], [1.85, 0.43, 4.67], [8.82, 9.83, 11.04], [7.32, 7.2, 8.94], [3.94, 7.06, 1.36], [11.28, 11.2, 1.22], [2.28, 10.19, 0.51], [3.6, 5.82, 8.0], [4.12, 13.67, 0.54], [1.71, 3.49, 3.53], [12.23, 13.78, 9.1], [9.42, 6.3, 5.18], [1.98, 8.39, 2.19], [8.83, 1.77, 6.43], [12.49, 2.48, 10.37], [10.87, 0.51, 0.05], [2.54, 3.29, 9.6], [7.9, 13.27, 1.78], [6.75, 8.54, 6.79], [10.72, 6.85, 10.41], [13.06, 3.28, 0.94], [2.84, 12.11, 1.92], [9.33, 9.65, 1.19], [1.83, 7.94, 10.13]], "Sb": [[4.7, 5.22, 5.56], [5.03, 4.78, 2.08], [0.93, 0.69, 12.14], [14.13, 7.67, 6.52], [12.19, 9.48, 5.73], [11.89, 3.85, 8.02], [3.48, 0.32, 10.91], [6.75, 0.67, 12.7], [2.63, 1.52, 0.1], [9.7, 2.45, 12.95], [10.73, 12.39, 13.21], [8.09, 11.56, 14.03], [2.13, 9.56, 4.63], [3.53, 13.31, 8.4], [6.19, 14.21, 4.76], [0.21, 10.18, 13.19], [14.2, 6.82, 1.51], [6.47, 4.61, 13.94], [0.41, 7.26, 12.98], [4.65, 2.69, 12.71], [9.96, 0.5, 2.56], [9.3, 7.76, 13.62], [2.53, 1.53, 7.42], [10.58, 5.91, 1.23], [9.06, 3.63, 8.65], [4.94, 12.73, 12.51], [11.45, 12.95, 6.68], [6.3, 11.48, 9.38], [1.25, 4.26, 1.02], [7.48, 8.72, 3.03], [4.21, 9.54, 13.11], [0.72, 11.33, 8.92], [8.07, 5.84, 2.85], [12.01, 7.88, 3.34], [12.14, 5.58, 5.11], [11.38, 3.62, 3.07], [14.03, 11.23, 4.15], [11.77, 4.42, 13.24]], "Se": [[14.07, 0.97, 9.07], [7.04, 1.48, 10.19], [9.06, 5.3, 10.95], [2.27, 5.57, 4.61], [12.99, 11.89, 10.39], [7.62, 2.03, 4.29], [7.98, 5.37, 7.0], [8.27, 3.09, 0.74], [11.15, 1.13, 5.94], [5.98, 0.45, 1.62], [1.05, 3.26, 11.52], [7.71, 13.91, 7.01], [3.98, 11.23, 3.79], [2.22, 10.33, 10.99], [6.4, 9.19, 10.55], [13.44, 10.21, 1.39], [3.14, 7.01, 13.24], [11.56, 8.12, 12.29], [12.63, 5.95, 9.39], [3.53, 2.0, 3.59], [9.61, 8.43, 8.96], [4.48, 4.72, 9.95], [8.78, 11.97, 9.78], [3.5, 8.17, 8.32], [5.01, 2.25, 6.97], [11.33, 12.65, 3.12], [8.88, 8.74, 5.47], [5.84, 8.39, 0.62], [0.98, 13.4, 2.62], [1.39, 4.89, 8.14], [10.6, 0.72, 10.24], [6.0, 10.8, 6.88], [14.04, 8.85, 8.91], [0.03, 2.14, 4.52], [5.18, 7.76, 5.09], [7.52, 12.14, 3.83], [13.2, 0.93, 0.44], [14.05, 12.91, 6.31]]}}, "density": {"method": "The volume that VASP's r²SCAN+rVV10 gave after the learned potential's quench.", "known_error": "It was about 4% under the measured density in 32 chalcogenide glasses and films.", "g_per_cm3": 5.3}, "thermal_conductivity": {"method": "Calculated by the harmonic theory of Allen and Feldman, in r²SCAN+rVV10 without spin, by our plane-wave PAW DFT code. That relaxed the cell's atoms again at its volume, to 0.003 eV/Å, and found its force constants by perturbation theory, at 300 eV and Γ. They were interpolated to 4×4×4 wavevectors. The long-ranged forces of the Born charges are left out in this cell, where the filled and empty levels at that k-point, which may be a defect's, lie within 0.5 eV, and the levels there are smeared by 0.05 eV. A mode's diffusivity sums its couplings to the others by the heat flux, and we gave that sum's delta function a Gaussian's standard deviation of 0.36 meV, which is four spacings of the lower half of the modes. The modes have Bose–Einstein statistics, and the structure is frozen at every temperature. Anharmonicity, the long free paths of sound waves, any electrons' heat and a film's interfaces are left out.", "known_error": "It usually reads low, and it failed its check on changes. For about 35 chalcogenide glasses and films at room temperature, it gave a median of about 0.75 of the measured value, and 0.6 to 1.15 for eight in ten. Most bulk selenides read about 0.7, as did Ge₂Sb₂Te₅, the best-measured film, while one laboratory's films and two Te-rich glasses mostly read high. It followed the changes among bulk Ge–Ga–Se glasses, but among like tellurides it did worse than assuming none. Other temperatures are unchecked, and many such glasses soften or crystallise below 600 K.", "at_300_k_w_per_m_k": 0.164, "along_x_y_and_z_at_300_k_w_per_m_k": [0.147, 0.168, 0.176], "by_temperature_w_per_m_k": {"100 K": 0.151, "150 K": 0.159, "200 K": 0.161, "250 K": 0.163, "300 K": 0.164, "400 K": 0.164, "500 K": 0.165, "600 K": 0.165}}, "run_times": ["r²SCAN+rVV10 relaxation, perturbation theory and Allen–Feldman sums in our DFT code (100 atoms): 1,146 s on 16 vCPUs (AMD EPYC)."]}